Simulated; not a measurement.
{"material": "amorphous Si₇₃Mg₂₁Al₆ oxide", "family": "silicate glasses and oxynitrides", "design": {"base": "Si", "second": "Al", "second_percent": 6, "third": "Mg", "third_percent": 21, "fourth": null, "fourth_percent": 0, "nitrogen": 0}, "nominal_atomic_percent": {"Al": 2.17, "Mg": 7.61, "O": 63.77, "Si": 26.45}, "method": "One cell of this glass, which learned potentials quenched from the melt and DFT then relaxed. One cell's values scatter about the glass's. Springs kept the hot anions from pairing. So fast a quench leaves more disorder than a real glass has, and the composition may really crystallise or unmix. VASP then calculated the cells in r²SCAN+rVV10 at one k-point, without spin. A cell counts as relaxed if no force is over 0.15 eV/Å. A learned potential proposes how the ions follow a strain or a field, and directions in which it slides are pinned. That can leave one cell's modulus a fifth too high. The moduli are Voigt's averages, an upper bound. Neighbours are counted within 1.32 times the cation's usual distance to its three nearest anions, and their means are over the cations. The mean bond length averages each kind of bond's median. The formation energy is from the elements' crystals and molecules, whose runs had their own cutoff and k-meshes, with no correction. The electrons' responses are plain r²SCAN's. The spectrum is of independent electrons on a finer mesh, with the empty bands raised by HSE06's shift. Tauc's line is fitted where α is 30,000 to 200,000 per cm, and no gap is given where it ends well below the cells' lowest transitions. The index is at 633 nm, from ε∞ in a finite field, with that spectrum's dispersion.", "check_against_measurements": {"summary": "Against measurements on dense films and bulk glasses of oxides and oxynitrides, this method's mean error, and its root-mean-square error in a change, were: density 1% low and 5% (45 cases); Young's modulus 18% low and 21% (29 cases); index 1% high and 3% (34 cases); dielectric constant κ 3% low and 37% (76 cases); Tauc gap 13% low and 23% (31 cases, and 1 with no value). Over amorphous materials of all sorts, they were 1% high and 2% for 50 bond lengths, and 1% high and 13% for 53 coordination numbers. No formation energy or thermal conductivity was compared.", "properties": {"density": {"bar": "met", "least_change_taken_as_resolved": "12%"}, "Young's modulus": {"bar": "missed, with an error in a change of 21% (23% among films), against a bar of 11% and 64% for predicting no change", "least_change_taken_as_resolved": "26%"}, "refractive index": {"bar": "missed, with an error in a change of 4.1% among films, against a bar of 3.5% and 19% for predicting no change", "least_change_taken_as_resolved": "7%"}, "dielectric constant κ": {"bar": "missed, with an error in a change of 37% (45% among films), against a bar of 15% and 90% for predicting no change", "least_change_taken_as_resolved": "45%"}, "Tauc gap": {"bar": "missed, with an error in a change of 23%, against a bar of 9% and 39% for predicting no change", "least_change_taken_as_resolved": "26%"}, "mean bond length": {"bar": "missed, with an error in a change of 2.7% among films, against a bar of 2% and 22% for predicting no change", "least_change_taken_as_resolved": "4%"}, "mean coordination number": {"bar": "missed, with an error in a change of 13% (15% among films), against a bar of 10% and 69% for predicting no change", "least_change_taken_as_resolved": "17%"}}}, "atoms_in_the_cell": {"Al": 2, "Mg": 7, "O": 62, "Si": 26}, "density_g_per_cm3": 2.561, "youngs_modulus_gpa": 84.613, "mean_coordination": 4.086, "mean_bond_length_angstrom": 1.716, "formation_energy_ev_per_atom": -2.96, "static_dielectric_constant": 5.655, "refractive_index": 1.542, "tauc_gap_ev": 6.506, "bulk_modulus_gpa": 56.308, "shear_modulus_gpa": 33.857, "electronic_dielectric_constant": 2.351, "hse06_gap_between_levels_at_gamma_ev": 5.281, "failures": [], "structure_from_the_learned_potential": {"cubic_cell_side_angstrom": 10.861, "positions_angstrom": {"Al": [[0.068, 1.038, 6.811], [9.21, 2.853, 0.921]], "Mg": [[4.325, 4.642, 1.677], [10.452, 3.531, 8.226], [1.495, 3.135, 0.251], [9.648, 8.01, 2.033], [6.056, 1.366, 8.156], [1.835, 5.547, 8.951], [3.424, 6.861, 6.828]], "O": [[5.431, 8.569, 2.473], [5.476, 1.562, 10.378], [5.109, 4.469, 3.841], [6.656, 10.302, 0.701], [3.433, 3.045, 0.894], [8.907, 4.666, 7.138], [2.536, 3.822, 4.553], [1.283, 2.921, 9.159], [2.361, 8.491, 2.733], [9.387, 2.92, 10.018], [7.675, 0.87, 9.497], [2.286, 7.407, 8.292], [0.006, 2.145, 1.331], [10.086, 10.768, 5.818], [3.727, 10.448, 3.789], [7.859, 4.34, 4.056], [0.636, 2.617, 6.156], [7.536, 8.871, 6.906], [3.924, 9.011, 9.579], [10.258, 0.454, 10.145], [2.929, 4.994, 7.358], [2.28, 7.494, 0.048], [10.024, 8.914, 0.449], [10.64, 4.08, 4.192], [4.304, 0.706, 1.58], [1.595, 5.058, 0.036], [10.138, 0.186, 3.148], [3.42, 2.17, 7.853], [3.906, 7.183, 4.398], [1.34, 6.761, 4.517], [6.529, 5.187, 6.151], [1.638, 0.047, 2.027], [4.859, 6.563, 9.411], [0.347, 6.761, 1.828], [4.491, 2.027, 3.876], [2.837, 1.109, 10.168], [8.727, 7.013, 8.342], [9.313, 9.435, 8.808], [9.269, 4.274, 1.885], [9.528, 6.286, 3.703], [0.043, 5.43, 8.348], [1.164, 1.935, 3.646], [5.002, 8.105, 7.337], [6.976, 2.832, 7.425], [9.67, 1.708, 7.843], [1.113, 9.406, 9.569], [4.603, 3.436, 6.138], [6.273, 0.09, 3.165], [6.703, 8.509, 9.308], [4.703, 4.005, 8.921], [5.736, 8.941, 5.04], [7.79, 1.846, 1.078], [6.444, 6.618, 3.942], [1.372, 0.563, 7.852], [5.68, 4.9, 0.398], [6.97, 5.101, 8.812], [5.611, 10.702, 7.137], [2.809, 5.999, 2.222], [8.019, 8.881, 2.562], [1.339, 10.109, 4.529], [10.225, 6.846, 6.193], [10.229, 8.58, 4.141]], "Si": [[1.596, 6.364, 0.979], [6.715, 9.646, 2.212], [7.293, 4.359, 7.388], [0.455, 1.086, 2.468], [5.616, 5.128, 9.705], [10.57, 10.148, 4.456], [9.335, 4.688, 3.416], [4.11, 3.382, 4.626], [10.419, 9.676, 10.025], [6.528, 5.124, 4.531], [5.405, 7.855, 3.92], [3.869, 3.704, 7.564], [5.993, 9.291, 6.583], [6.911, 0.916, 0.121], [2.294, 10.016, 3.232], [2.167, 1.614, 8.736], [4.761, 0.626, 3.13], [1.015, 3.146, 4.687], [8.088, 8.491, 8.38], [2.366, 8.4, 9.568], [5.153, 8.097, 9.014], [10.583, 7.076, 4.656], [2.538, 7.072, 3.455], [4.009, 1.645, 0.314], [9.235, 1.417, 9.357], [9.715, 6.068, 7.518]]}}, "structure_relaxed_by_dft": {"cubic_cell_side_angstrom": 10.806, "positions_angstrom": {"Al": [[0.071, 1.01, 6.761], [9.143, 2.861, 0.903]], "Mg": [[4.319, 4.571, 1.696], [10.436, 3.499, 8.157], [1.463, 3.111, 0.23], [9.57, 7.917, 2.009], [5.981, 1.362, 8.128], [1.862, 5.62, 8.93], [3.378, 6.866, 6.709]], "O": [[5.38, 8.524, 2.448], [5.432, 1.547, 10.305], [5.081, 4.472, 3.828], [6.619, 10.242, 0.69], [3.39, 3.014, 0.87], [8.876, 4.636, 7.122], [2.522, 3.823, 4.522], [1.273, 2.841, 9.103], [2.392, 8.448, 2.702], [9.324, 2.918, 9.952], [7.624, 0.854, 9.433], [2.283, 7.453, 8.196], [10.799, 2.165, 1.322], [9.994, 10.725, 5.767], [3.695, 10.418, 3.804], [7.818, 4.292, 4.057], [0.639, 2.607, 6.135], [7.512, 8.796, 6.844], [3.925, 9.003, 9.55], [10.17, 0.447, 10.156], [2.913, 5.0, 7.331], [2.274, 7.408, 10.789], [9.904, 8.765, 0.38], [10.59, 4.068, 4.158], [4.285, 0.69, 1.58], [1.542, 5.015, 0.03], [10.064, 0.189, 3.095], [3.443, 2.151, 7.833], [3.881, 7.125, 4.39], [1.331, 6.728, 4.506], [6.502, 5.184, 6.14], [1.627, 0.046, 1.991], [4.848, 6.556, 9.456], [0.392, 6.757, 1.87], [4.488, 2.039, 3.855], [2.827, 1.026, 10.102], [8.725, 6.986, 8.348], [9.304, 9.433, 8.696], [9.199, 4.284, 1.856], [9.454, 6.259, 3.674], [0.091, 5.395, 8.304], [1.163, 1.915, 3.628], [4.989, 8.031, 7.312], [6.929, 2.816, 7.416], [9.646, 1.675, 7.808], [1.123, 9.41, 9.579], [4.586, 3.435, 6.127], [6.254, 0.086, 3.162], [6.697, 8.492, 9.258], [4.658, 4.016, 8.921], [5.685, 8.902, 5.013], [7.72, 1.861, 1.067], [6.433, 6.595, 3.923], [1.404, 0.508, 7.753], [5.698, 4.84, 0.447], [6.936, 5.101, 8.783], [5.573, 10.628, 7.134], [2.818, 5.95, 2.194], [7.975, 8.817, 2.56], [1.307, 10.05, 4.491], [10.163, 6.813, 6.165], [10.155, 8.532, 4.101]], "Si": [[1.596, 6.317, 0.97], [6.677, 9.589, 2.2], [7.26, 4.34, 7.371], [0.446, 1.086, 2.436], [5.602, 5.114, 9.705], [10.479, 10.097, 4.41], [9.274, 4.663, 3.393], [4.095, 3.382, 4.618], [10.352, 9.622, 9.975], [6.503, 5.106, 4.521], [5.374, 7.812, 3.898], [3.848, 3.706, 7.553], [5.963, 9.227, 6.556], [6.864, 0.911, 0.108], [2.282, 9.968, 3.207], [2.174, 1.552, 8.674], [4.744, 0.627, 3.13], [1.012, 3.134, 4.662], [8.075, 8.461, 8.327], [2.371, 8.404, 9.504], [5.143, 8.068, 8.988], [10.516, 7.042, 4.629], [2.518, 7.023, 3.423], [3.971, 1.608, 0.302], [9.179, 1.407, 9.311], [9.688, 6.036, 7.501]]}}, "run_times": ["melt and quench on the learned potential PET-MAD-S 1.6 (with VASP's single points, to correct its pressure), 6 runs (97 to 102 atoms): 6,519 to 8,057 s each on 4 vCPUs (AMD EPYC).", "r²SCAN+rVV10 relaxation in VASP, 6 runs (97 to 102 atoms): 221 to 612 s each on 16 vCPUs (AMD EPYC, Intel Xeon).", "r²SCAN response to a field in VASP, 4 runs (97 to 102 atoms): 657 to 1,527 s each on 16 vCPUs (AMD EPYC, Intel Xeon).", "r²SCAN response to a field in VASP (again, by damped steps, as the Born charges had missed their sum rule), 2 runs (99 to 102 atoms): 944 to 1,053 s each on 16 vCPUs (Intel Xeon).", "r²SCAN+rVV10 force constants in VASP, 4 runs (97 to 102 atoms): 409 to 1,266 s each on 16 vCPUs (AMD EPYC, Intel Xeon).", "r²SCAN+rVV10 elastic constants in VASP, 5 runs (97 to 102 atoms): 741 to 1,116 s each on 16 vCPUs (AMD EPYC, Intel Xeon).", "HSE06 levels in VASP, 4 runs (97 to 102 atoms): 117 to 222 s each on 16 vCPUs (AMD EPYC, Intel Xeon).", "r²SCAN optical spectrum in VASP, 4 runs (97 to 102 atoms): 531 to 661 s each on 16 vCPUs (AMD EPYC).", "r²SCAN+rVV10 elastic constants in VASP, with no result: 1,366 s on 16 vCPUs (AMD EPYC)."]}